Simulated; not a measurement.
{"formula": "BaZn", "space_group": "P6_3/mmc", "property": "relaxed structure and formation energy", "method": {"name": "r²SCAN+rVV10", "program": "dft", "known_error": "On layered crystals in our tests, it missed measured formation enthalpies by 0.08 eV per atom and volumes by 1.9% on average. Its competing phases and elements may have used any of our builds. Put on one zero, their energies agreed within 0.13 meV per atom in nine of ten, but about one magnetic run in fifty ended in another state."}, "notes": ["A learned potential took the relaxation's first steps, and DFT finished it. No distortion of lower symmetry was looked for, except any that an order of spins or orbitals brings, so the crystal may be unstable against one.", "The states at the Fermi level are averaged over about 0.1 eV.", "A label such as Zn1 counts that element's sites, in the structure's order.", "The formation energy is relative to bcc Ba and hcp Zn."], "structure": {"cell": {"a": 4.677, "c": 16.223}, "sites": [["Ba", "4f", "1/3", "2/3", 0.6224], ["Zn", "2b", 0, 0, 0.25], ["Zn", "2c", "1/3", "2/3", 0.25]], "relaxed_in": "r²SCAN+rVV10", "before_relaxation": {"source": "a calculated one from the Open Quantum Materials Database", "space_group": "P6_3/mmc", "cell": {"a": 4.714, "c": 16.585}, "sites": [["Ba", "4f", "1/3", "2/3", 0.624], ["Zn", "2b", 0, 0, 0.25], ["Zn", "2c", "1/3", "2/3", 0.25]]}}, "values": {"formation_energy_eV_per_atom": -0.188, "cohesive_energy_eV_per_atom": 2.14, "band_gap_eV": 0.0, "states_at_fermi_level_per_eV_per_atom": 0.43, "unenhanced_sommerfeld_coefficient_mJ_per_K2_per_mol_of_atoms": 1.0, "density_g_per_cm3": 4.38, "volume_Å3_per_atom": 38.41, "magnetic_order": "ferrimagnetic", "kind_of_order_is_decided_in_this_method": false, "net_moment_μB_per_formula_unit": 0.02, "dimensions_of_bonding": 2, "is_polar": false, "nearest_neighbours_Å": {"Zn–Zn": 2.7, "Ba–Zn": 3.4}, "neighbours": {"Ba": "6 Zn at 3.40 Å", "Zn1": "3 Zn at 2.70 Å and 6 Ba at 3.40 Å", "Zn2": "3 Zn at 2.70 Å and 6 Ba at 3.40 Å"}, "energy_above_hull_meV_per_atom": null}, "notes_on_the_results": {"notes": ["The energy above the hull has no value, since the competing phases weren't searched for spins that no one atom holds, which could lower them too. Nor were the elements, so the formation energy may be too low.", "The strongest bonds, judged by their lengths, form layers, and the shortest contact between those is Ba–Ba at 4.80 Å.", "The magnetic order is undecided, since the lowest states are too close to rank with confidence. The spin density's absolute value adds up to 0.46 μB per formula unit, and the moments within atomic spheres, without their signs, to 0.04. Before it's relaxed, this state lies 10.0 meV per atom below the one without spin. DFT often gives a metal weak moments that the real one lacks, so this one's may not be real.", "The lowest antiferromagnetic state lies 1.2 meV per atom above this one, with the full k-points and before either is relaxed."]}, "run_times": {"relaxation_and_ground_state": ["The learned potential PET-MAD, first guess at the structure, which DFT may not use (8 atoms): 13 s on 4 vCPUs (AMD EPYC).", "r²SCAN+rVV10 single point, 4 runs (8 atoms): from 12 s (192 k-points, light settings) to 39 s (192 k-points, spin-polarised, light settings) on 4 vCPUs (Intel Xeon), summing to 1.9 min.", "r²SCAN+rVV10 relaxation, 2 runs (8 atoms): 8 s (363 k-points, 5 steps) and 37 s (192 k-points, spin-polarised, 7 steps) on 16 vCPUs.", "r²SCAN+rVV10 single point, 22 runs: from 13 s (8 atoms, 72 k-points, light settings) to 12 min (16 atoms, 242 k-points, spin-polarised) on 4 vCPUs (Intel Xeon), summing to 49 min.", "r²SCAN+rVV10 relaxation, 2 runs (8 atoms, spin-polarised): 1.9 min (192 k-points, 6 steps) and 4.1 min (484 k-points, 5 steps) on 4 vCPUs (Intel Xeon).", "r²SCAN+rVV10 single point with band energies (8 atoms, 484 k-points, bands at 78 k-points, spin-polarised): 1.9 min on 4 vCPUs (Intel Xeon).", "Together these used 4.2 vCPU-hours."]}}